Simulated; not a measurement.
{"formula": "CaV2O6", "space_group": "C2/m", "property": "point defect", "of": {"defect": "Ni on V's site"}, "method": {"name": "r²SCAN supercell at one k-point, searched from several starting structures in PBEsol, corrected for its size, and set against HSE06's band edges", "program": "VASP 6.6.1, with our DFT code for the band edges and the permittivity, and pydefect 0.10.1 for the correction", "known_error": "Twenty-nine levels of Ti to Cu, nearly all in tetrahedral semiconductors, were 0.2 eV from measured ones on average, but both in gaps of over 3.5 eV were 0.8 too high; formation energies were 0.5 eV off for Schottky and Frenkel pairs, nearly all in halides, and a like calculation of neutral oxygen vacancies was 0.8 eV off."}, "notes": ["Charges from +3 to −3 were calculated, in a supercell of 54 atoms whose images lie 9.5 Å apart. There, at one mean-value k-point, away from Γ, VASP relaxed 35 defect structures with PBEsol, and then, with r²SCAN, the best at each charge that the defect held. A relaxation stops, often at its first step in the second functional, once it is predicted to gain under 4 meV more in the first or 8 meV in the second, and that gain is counted. One that runs out of steps may have up to 50 meV left. The size correction (after Kumagai and Oba) uses a static permittivity of 7.4 to 17.5 by axis.", "Only the nearest neighbours are listed, so longer bonds may be left out.", "The remaining notes are on the crystal's structure and ground state.", "A crystal with this formula and space group has been made, but this one began from another, predicted structure, and needn't have the same arrangement of atoms.", "In our tests on thirteen oxides of pentavalent V, the gap in r²SCAN was from 13% narrower than the measured one to 30% wider, and more often wider."], "caution": "Some of these results are doubtful; see the notes after them.", "values": {"stable_charges": null, "transition_levels": null, "formation_energy_with_fermi_level_at_valence_band_top_eV": null, "formation_energy_with_fermi_level_in_mid_gap_eV": null}, "structure": {"cell": {"a": 10.111, "b": 3.636, "c": 7.131, "beta": 103.51}, "sites": [["Ca", "2a", 0, 0, 0], ["V", "4i", 0.2362, 0, 0.6712], ["O", "4i", 0.0901, 0, 0.7282], ["O", "4i", 0.246, 0, 0.3964], ["O", "4i", 0.36, 0, 0.874]], "relaxed_in": "r²SCAN", "starting_structure": "a calculated one from the Alexandria database"}, "ground_state": {"method": "r²SCAN", "program": "our DFT code", "energy_above_hull_meV_per_atom": 0, "magnetic_order": "none"}, "notes_on_the_results": {"notes": ["The band edges are HSE06's, by our DFT code, 4.5 eV apart. Aligned by the mean electrostatic potential, HSE06's valence-band top lies 0.72 eV below r²SCAN's, and its conduction-band bottom 0.63 eV above r²SCAN's, whose gap is 3.16 eV with the supercell's settings. Unless it is said below, a deep level stays put while those edges move, so its depth changes by that edge's shift.", "The defect's levels aren't settled, since at a charge of −3 a run didn't finish or didn't settle.", "The study goes on without counting those runs of the defect, so none of the numbers below is settled. That leaves no calculated state at a charge of −3, though one there may be stable. It may lie far lower, so any formation energy below may be far too high, and any charge beyond those that were calculated is a guess. As the Fermi level rises through the gap, the defect's charge goes from +2 to +1, then 0, then −1, then −2. (+2/+1) lies 0.58 eV above the valence-band top and 3.92 eV below the conduction-band bottom. (+1/0) lies 1.71 eV above the valence-band top and 2.80 eV below the conduction-band bottom. (0/−1) lies 2.82 eV above the valence-band top and 1.69 eV below the conduction-band bottom. (−1/−2) lies 3.65 eV above the valence-band top and 0.86 eV below the conduction-band bottom.", "At a charge of −2, with three unpaired electrons and 65% of the atoms' spin on one Ni, it has 5 O at 1.76 to 2.03 Å, where V had 5 O at 1.62 to 1.99 Å. At a charge of −1, with four unpaired electrons and 76% of the atoms' spin on one Ni and one O, it has 5 O at 1.70 to 1.98 Å, where V had 5 O at 1.62 to 1.99 Å. At a charge of 0, with one unpaired electron and 70% of the atoms' spin on one Ni, it has 5 O at 1.78 to 2.07 Å, where V had 5 O at 1.62 to 1.99 Å, and lies 0.3 Å off the site, and one O atom has moved 1.3 Å off its site, and two O have formed a bond of 1.44 Å. At a charge of +1, with two unpaired electrons and 91% of the atoms' spin on one Ni and two O, it has 4 O at 1.76 to 1.83 Å, where V had 4 O at 1.62 to 1.90 Å (of which 1 O is now 2.16 Å away), and lies 0.4 Å off the site, and one O atom has moved 1.3 Å off its site, and two O have formed a bond of 1.32 Å. At a charge of +2, with three unpaired electrons and 69% of the atoms' spin on one Ni and two O, it has 4 O at 1.76 to 1.89 Å, where V had 4 O at 1.62 to 1.90 Å (of which 1 O is now 2.19 Å away), and lies 0.4 Å off the site, and one O atom has moved 1.4 Å off its site, and two O have formed a bond of 1.30 Å.", "Formation energy, not settled: 3.77 eV with the Fermi level in mid-gap (1.48 eV at the valence-band top and 1.23 eV at the conduction-band bottom), under the conditions of growth that favour the defect most, with chemical potentials, counted from the elements at 0 K, of −1.62 eV for Ni and −6.02 eV for V, in equilibrium with O₂ gas at 1000 K and 1 bar, solid Ca₂V₂O₇ from the Materials Project and solid Ni₂V₂O₇ from the Materials Project.", "At a charge of +1 the defect can capture an electron from the conduction-band bottom, which frees 2.80 eV. Its luminescence isn't settled, since its levels aren't, so these numbers are only for information. The atoms then move, by 2.9 amu^½ Å in mass-weighted distance, and give 0.89 eV to phonons, so the emission peaks at 1.92 eV. Of that relaxation, 0.37 eV is the correction for the cell's size, mostly for the ions' polarisation beyond it. The motion and its forces are only those within the cell. By the forces that set off that motion, the phonons' mean energy is 84 meV, and so the Huang–Rhys factor is 11. That makes the band 0.64 eV wide at half its height in the cold, and 0.67 eV at 300 K. The two states' parabolas cross 1.0 eV up, which is the classical barrier to capture without light. Any error in HSE06's gap passes into these energies.", "At a charge of −3 at least one starting structure didn't settle, or rearranged the whole cell, and is left out. Where Ni has a partly filled d or f shell, its levels are less sure, since r²SCAN misplaces such a shell. The spin isn't settled, since with one unpaired electron the charge of +2 lies only about 0.13 eV higher than with three; and with no unpaired electrons the charge of +1 lies only about 0.14 eV higher than with two."]}, "run_times": {"this_property": ["Our DFT code, r²SCAN single point (9 atoms, 100 k-points): 7 s on 4 vCPUs (AMD EPYC).", "Our DFT code, HSE06 single point with band energies (9 atoms, 50 k-points, bands at 4 k-points): 43 s on 16 vCPUs (AMD EPYC).", "Our DFT code, r²SCAN single point with band energies (9 atoms, 162 k-points, bands at 4 k-points): 7 s on 4 vCPUs (AMD EPYC).", "Our DFT code, r²SCAN DFPT Γ-point phonons, permittivity and Born charges with their ground state (9 atoms, 100 k-points, further k-points of its own for the field's response): 17 s on 16 vCPUs (AMD EPYC).", "pydefect, finite-size charge corrections, 36 runs: 2 to 3 s each on 4 vCPUs, summing to 80 s.", "Its runs, timed or not, include those on the perfect crystal, and any on an element, but not those behind its hull of competing phases."]}}